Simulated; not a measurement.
{"subject": "Diffusion of one C adatom on Ag(111)", "series": ["Adatoms on Ag(111), in which the adatom changes", "C adatoms on metals' close-packed faces, in which the substrate's metal changes"], "substrate": "The cell has Ag₆₄ and one adatom, in 11.53 × 11.53 Å at 60°, and is 22.6 Å high. It was cut from the fcc crystal (a = 4.077 Å in r²SCAN+rVV10), with close-packed rows along x, and its lowest 32 atoms are held. The clean slab was relaxed in each semilocal method, also from one random shake, which found nothing lower by over 0.02 eV. No other reconstruction was tried, whatever the real face does.", "method": {"r²SCAN+rVV10": "Plane-wave PAW in the DFT code, with a cutoff of 450 eV (the middle of a smooth one), 3 × 3 k-points centred on Γ, Gaussian smearing of 0.15 eV extrapolated to zero, and a dipole correction. Sites and saddles were run without spin, unless a test of each found a lower magnetic state. Each site and saddle is converged to 0.03 eV/Å on DFT's own forces, and each saddle's DFT curvature along its path is negative or nearly zero, unless a doubt says otherwise. Forces had an SCF tolerance of 1e-6 eV an atom, which is looser than the default. Each energy had the default, and the program's search for lower electronic states.", "PBEsol": "Converged in the same way at its own lattice constant (-0.6%), with a cutoff of 420 eV. Its points began at r²SCAN+rVV10's, and it had no search of its own for other sites or paths.", "RPBE": "Converged in the same way at its own lattice constant (+3.3%), with a cutoff of 420 eV. Its points began at r²SCAN+rVV10's, and it had no search of its own for other sites or paths.", "search": "The learned potential PET-MAD-S v1.6.0, corrected to this case's 9 r²SCAN+rVV10 points, proposed the structures. From 6 unlike places it found 2 sites and traced 2 paths between sites. Exchange with the surface's atoms isn't covered. Every energy here is DFT's, but which sites a saddle joins, and the stability of each point in other directions, rest on that corrected potential.", "left_out": "The energies have no zero-point or thermal part, and no spin–orbit coupling. The cell is neutral, and the surface has no defects but those named."}, "known_errors": ["Against 87 measured barriers on flat faces, mostly of metals, r²SCAN+rVV10's median error is 26% (0.08 eV), more often too high than too low, which misses our mark of 20%. Between cases that share an adatom or a substrate and differ by over 0.1 eV, it has the right order in 169 of 186 pairs, with a mean error of 47% of the mean difference. The measurements have errors too, and those of different laboratories sometimes differ severalfold. On the 67 that all three have, the median errors are 25% in r²SCAN+rVV10, 26% in PBEsol and 19% in RPBE.", "Against 26 measured adsorption energies of metal atoms, nearly all on metals, r²SCAN+rVV10's median error is 26% (0.53 eV; always guessing the measured median gives 15%), and it binds too strongly in 21. That misses our mark of 10%.", "A harder search from other starts, begun on another potential, was made for 24 random cases of this sort. It changed none of 31 barriers by over 0.03 eV, and 2 more had a value in only one of the searches. Rearranged structures are only met by chance, and it met one over 0.1 eV below the usual search's lowest in 1 of those cases. In one its lowest site was 1.6 eV (20%) higher.", "In 15 random cases on flat metals, two more layers with a finer k-mesh and more vacuum changed barriers by a mean of 0.01 eV (2% of their mean size) and at most 0.03 eV, and adsorption energies by a mean of 0.04 eV (1% or less of their mean size) and at most 0.14 eV. In 1 case the larger cell gave no barrier. In one more the two cells' lowest sites were unlike structures, 2.8 eV apart.", "In 11 random cases on flat metals, a wider cell changed barriers by a mean of 0.01 eV (3% of their mean size) and at most 0.07 eV, and adsorption energies by a mean of 0.04 eV (1% of their mean size) and at most 0.11 eV. In one more the two cells' lowest sites were unlike structures, 1.1 eV apart."], "meanings": "An adsorption energy is from the clean slab and the free atom, and is negative where the atom binds. A barrier for hopping is the highest saddle on the lowest route that was found from the adatom's lowest site to a copy of it, less that site's energy. A structure counts as rearranged, and not as a site, if an atom of the slab has left its place, or if the adatom lies over 2 Å below where it would touch the slab from above (by covalent radii).", "energies_eV": {"barrier for hopping, in the easiest direction": {"r²SCAN+rVV10": 0.164, "PBEsol": 0.193, "RPBE": 0.142}, "adsorption energy": {"r²SCAN+rVV10": -3.055, "PBEsol": -3.909, "RPBE": -2.917}}, "agreement_between_methods": ["The barrier for hopping spans 0.051 eV among these 3 methods, or 31% of their mean size.", "The adsorption energy spans 0.992 eV among these 3 methods, or 30% of their mean size.", "They agree on the sign of each energy that more than one of them gives."], "rates_per_second": {"about": "At 25, 100, 250 and 400 °C, for crossing one copy of that saddle from the site that its barrier counts from, by transition-state theory with no tunnelling or recrossing. Every method takes r²SCAN+rVV10's prefactors, which treat the adatom alone, on a held slab, as a quantum harmonic oscillator. The prefactors haven't been checked against measurements, and an error of 0.1 eV in a barrier changes a rate 49-fold at 25 °C and 5.6-fold at 400 °C.", "hopping, in the easiest direction": {"prefactor": "9.6e12, 9.5e12, 9.4e12, 9.4e12 (from vibrations of 11.8, 12.1 and 12.1 THz at the site, and 10.5 and 17.5 THz across the saddle)", "note": "The barrier is under 3 kT from 400 °C in r²SCAN+rVV10 and RPBE. The motion is then no longer by separate hops, and the rate is only a scale.", "r²SCAN+rVV10": "1.6e10, 5.8e10, 2.5e11, 5.6e11", "PBEsol": "5.2e9, 2.3e10, 1.3e11, 3.4e11", "RPBE": "3.8e10, 1.1e11, 4.0e11, 8.1e11", "fastest_over_slowest": "7.3, 4.9, 3.1, 2.4"}}, "routes_in_r²SCAN+rVV10": {"barrier for hopping, in the easiest direction": "Routes of this height span the whole plane. On the corrected potential one of them has 2 moves, of 1.7 and 1.7 Å, and advances by (1.4, -2.5) Å."}, "sites_and_saddles_in_r²SCAN+rVV10": {"lowest site": {"place": "an fcc hollow (above no atom of the second layer)", "nearest_neighbours_A": "3 Ag at 2.05", "height_over_the_clean_slab's_outermost_atom_A": 1.07, "most_displaced_atom_of_the_slab": "Ag, by 0.12 Å", "adatom's_Bader_charge_e": -0.52, "adatom's_Hirshfeld_moment_muB": 0.0, "change_in_the_work_function_eV": 0.17, "atoms_around_the_adatom_A": "C 0.00 0.00 0.00; Ag -1.54 -0.89 -1.03; Ag 1.54 -0.89 -1.03; Ag 0.00 1.77 -1.04; Ag 2.89 1.67 -1.08; Ag 0.00 -3.34 -1.08; Ag -2.89 1.67 -1.08; Ag 0.00 -1.66 -3.40; Ag 1.43 0.83 -3.40; Ag -1.43 0.83 -3.40"}, "saddle of the hop": {"energy_over_the_lowest_site_eV": 0.164, "place": "a bridge", "nearest_neighbours_A": "2 Ag at 2.00, 1 Ag at 2.31", "height_over_the_clean_slab's_outermost_atom_A": 0.94, "most_displaced_atom_of_the_slab": "Ag, by 0.32 Å", "adatom's_Bader_charge_e": -0.56, "adatom's_Hirshfeld_moment_muB": 0.0, "change_in_the_work_function_eV": 0.12, "adatom's_rough_share_of_the_motion_along_the_path": 0.8, "atoms_around_the_adatom_A": "C 0.00 0.00 0.00; Ag 1.76 0.15 -0.95; Ag -1.76 0.15 -0.95; Ag 0.00 -2.17 -0.78; Ag 0.00 2.42 -0.83; Ag 0.00 -0.67 -3.25; Ag 2.94 -2.40 -0.96; Ag -2.94 -2.40 -0.96; Ag 1.45 1.80 -3.27; Ag -1.45 1.80 -3.27; Ag 2.94 2.69 -0.95; Ag -2.94 2.69 -0.95"}, "other site 1": {"energy_over_the_lowest_site_eV": 0.07, "place": "an hcp hollow (above an atom of the second layer)", "nearest_neighbours_A": "3 Ag at 2.05", "height_over_the_clean_slab's_outermost_atom_A": 1.04, "most_displaced_atom_of_the_slab": "Ag, by 0.15 Å", "adatom's_Bader_charge_e": -0.52, "adatom's_Hirshfeld_moment_muB": 0.0, "change_in_the_work_function_eV": 0.16, "atoms_around_the_adatom_A": "C 0.00 0.00 0.00; Ag 0.00 -1.80 -0.98; Ag 1.56 0.90 -0.98; Ag -1.56 0.90 -0.98; Ag 0.00 0.00 -3.34; Ag 2.89 -1.67 -1.05; Ag -2.90 -1.67 -1.05; Ag 0.00 3.34 -1.05"}}, "clean_surface": {"work_function_eV": {"r²SCAN+rVV10": 4.53, "PBEsol": 4.61, "RPBE": 4.25}, "top_layer's_d_band_centre_from_the_Fermi_level_eV": {"r²SCAN+rVV10": {"Ag": -4.45}}}, "free_atom": {"moment_muB": {"r²SCAN+rVV10": 2.0, "PBEsol": 2.0, "RPBE": 2.0}}, "run_times": ["r²SCAN+rVV10 relaxation of a bulk metal in the DFT code (1 atoms): 8 s on 8 vCPUs (AMD EPYC).", "r²SCAN+rVV10 relaxation of a clean slab (64 atoms): 305 s on 16 vCPUs (AMD EPYC).", "search for sites and paths on the learned potential PET-MAD-S v1.6.0 (65 atoms): 120 s on 8 vCPUs (Intel Xeon).", "r²SCAN+rVV10 single points that steer the search in the DFT code (65 atoms): 668 s on 16 vCPUs (Intel Xeon).", "search for sites and paths on the learned potential PET-MAD-S v1.6.0, corrected to the DFT points so far, 3 runs (65 atoms): 59 to 212 s each on 8 vCPUs (AMD EPYC, Intel Xeon).", "r²SCAN+rVV10 points that settle a minimum, and its search for lower states, in the DFT code, 2 runs (65 atoms): 476 to 1,282 s each on 16 vCPUs (AMD EPYC, Intel Xeon).", "r²SCAN+rVV10 points that settle a saddle, and its search for lower states, in the DFT code (65 atoms): 1,033 s on 16 vCPUs (Intel Xeon 6975P-C).", "r²SCAN+rVV10 single point of a clean slab, with the search for lower states, in the DFT code (64 atoms): 282 s on 16 vCPUs (AMD EPYC).", "r²SCAN+rVV10 states of a free atom in the DFT code (1 atoms): 32 s on 8 vCPUs (AMD EPYC).", "r²SCAN+rVV10 single points for the adatom's vibrations in the DFT code, 2 runs (65 atoms): 396 to 460 s each on 16 vCPUs (Intel Xeon 6975P-C, Intel Xeon Platinum 8488C).", "PBEsol relaxation of a bulk metal in the DFT code (1 atoms): 8 s on 8 vCPUs (AMD EPYC).", "PBEsol relaxation of a clean slab, 2 runs (64 atoms): 17 to 150 s each on 16 vCPUs (AMD EPYC).", "PBEsol single point of a clean slab, with the search for lower states, in the DFT code (64 atoms): 175 s on 16 vCPUs (AMD EPYC).", "PBEsol states of a free atom in the DFT code (1 atoms): 39 s on 8 vCPUs (AMD EPYC).", "PBEsol points that settle a minimum, and its search for lower states, in the DFT code, 2 runs (65 atoms): 287 to 314 s each on 16 vCPUs (Intel Xeon, Intel Xeon 6975P-C).", "PBEsol points that settle a saddle, and its search for lower states, in the DFT code (65 atoms): 400 s on 16 vCPUs (Intel Xeon).", "RPBE relaxation of a bulk metal in the DFT code (1 atoms): 8 s on 8 vCPUs (AMD EPYC).", "RPBE relaxation of a clean slab, 2 runs (64 atoms): 17 to 169 s each on 16 vCPUs (AMD EPYC).", "RPBE single point of a clean slab, with the search for lower states, in the DFT code (64 atoms): 179 s on 16 vCPUs (AMD EPYC).", "RPBE states of a free atom in the DFT code (1 atoms): 84 s on 8 vCPUs (AMD EPYC 9755).", "RPBE points that settle a minimum, and its search for lower states, in the DFT code, 2 runs (65 atoms): 431 to 534 s each on 16 vCPUs (AMD EPYC 9755, Intel Xeon).", "RPBE points that settle a saddle, and its search for lower states, in the DFT code (65 atoms): 658 s on 16 vCPUs (AMD EPYC 9755)."]}